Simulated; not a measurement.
{"formula": "Sr2GeO4", "space_group": "Fddd", "property": "surface energy and band edges", "of": {"face": "(1 1 1)", "termination": "Sr, with O at 0.61 Å beneath it as cut"}, "method": {"name": "r²SCAN on a slab, with HSE06 for the band edges that are marked so", "program": "dft", "known_error": "In our tests on ten faces, ionisation energies were on average 0.4 eV off in HSE06 and 0.8 in r²SCAN, and up to 1.1 and 1.7 too low (MgO), and seven faces' affinities 0.3 and 0.4 eV off on average, and up to 0.9 and 1.2; the surface energy is untested."}, "notes": ["The cut breaks 13.7 Sr–O (2.48 to 2.56 Å) bonds per nm², for the two new faces together.", "The slab is bare and stoichiometric. A learned potential (PET-OMat) chose its cut and starting positions, from which r²SCAN relaxed it, with its middle held. A reconstruction may have been missed.", "The remaining notes are on the crystal's structure and ground state.", "The gap in r²SCAN is typically 20 to 30% too narrow, by our tests."], "values": {"surface_energy_J_per_m2": 0.73, "ionisation_energy_eV": 3.8, "electron_affinity_eV": -0.37, "ionisation_energy_hse06_eV": 4.56, "electron_affinity_hse06_eV": -0.68, "tensile_surface_stress_averaged_over_directions_N_per_m": 0.6, "outer_atoms_move_out_from_slab_middle_A": {"Sr": -0.12}}, "structure": {"origin_choice": 2, "cell": {"a": 6.574, "b": 10.463, "c": 13.05}, "sites": [["Sr", "16f", 0.125, 0.439, 0.125], ["Ge", "8a", 0.125, 0.125, 0.125], ["O", "32h", 0.0327, 0.2689, 0.4441]], "relaxed_in": "r²SCAN", "starting_structure": "a calculated one from the Alexandria database", "slab": {"atoms": 42, "thickness_A": 15.4, "surface_cell": {"a": 6.18, "b": 7.31, "gamma": 103.8}}}, "ground_state": {"method": "r²SCAN", "program": "dft", "energy_above_hull_meV_per_atom": 22, "magnetic_order": "none"}, "notes_on_the_results": {"notes": ["The slab's lowest empty level lies 0.8 eV below the crystal's conduction band. It isn't counted as a state of the face, since it is bound by under 0.7 eV, if at all, and so probably spreads into the vacuum.", "The remaining notes are on the crystal's structure and ground state.", "The crystal lies 22 meV per atom above another structure of this formula, one from the Materials Project in space group Pna2_1."]}, "run_times": {"this_property": ["The learned potential PET-OMat, first guess at the structure, which DFT may not use (14 atoms): 6 s on 4 vCPUs (Intel Xeon).", "The learned potential PET-OMat, screening and relaxations of candidate slabs, 3 runs (at most 128 atoms): from 58 s (1 face) to 12 min (13 faces) on 16 vCPUs (AMD EPYC), summing to 16 min.", "r²SCAN relaxation in a fixed cell, 5 runs (9 k-points, cell with vacuum): from 14 s (28 atoms, 5 steps) to 24 s (28 atoms, 10 steps) on 16 vCPUs (AMD EPYC), summing to 93 s.", "r²SCAN single point, 4 runs (cell with vacuum): from 12 s (28 atoms, 12 k-points) to 20 s (42 atoms, 16 k-points) on 16 vCPUs (AMD EPYC), summing to 64 s.", "r²SCAN single point, 6 runs: from 9 s (14 atoms, 60 k-points) to 30 s (28 atoms, 16 k-points, cell with vacuum) on 4 vCPUs (AMD EPYC), summing to 91 s.", "r²SCAN single point with band energies, 2 runs (42 atoms, bands at 20 k-points, cell with vacuum): 35 s (12 k-points) and 36 s (16 k-points) on 16 vCPUs (AMD EPYC).", "r²SCAN single point with band energies, 2 runs (14 atoms, bands at 1 k-point): 7 s (3×3×3 k-mesh) and 8 s (32 k-points) on 4 vCPUs (AMD EPYC).", "HSE06 single point with band energies (14 atoms, 3×3×3 k-mesh, bands at 2 k-points): 11 s on 16 vCPUs (AMD EPYC).", "HSE06 single point, 2 runs (28 atoms, 4 k-points, cell with vacuum): 20 to 22 s each on 16 vCPUs (AMD EPYC).", "Together these used 5.5 vCPU-hours.", "These runs were for 3 cuts of its faces together."]}}